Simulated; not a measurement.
{"formula": "SrNi6Ga4", "space_group": "P-6m2", "property": "electric field gradients and quadrupole couplings", "method": {"name": "r²SCAN", "program": "our DFT code", "known_error": "In our tests on 74 crystals, 83 quadrupole couplings of various elements lay typically 10% from the measured ones, and within 25% four times in five, though small ones can be far off."}, "notes": ["The gradients are for atoms at rest. Vzz is the tensor's principal value of largest size. A coupling is the size of eQVzz/h, for the isotope's tabulated quadrupole moment Q (Stone, IAEA, INDC(NDS)-0833, 2021). A site's number counts its element's sites in the structure's order."], "caution": "Some of these results are doubtful; see the notes after them.", "structure": {"cell": {"a": 6.826, "c": 3.827}, "sites": [["Sr", "1a", 0, 0, 0], ["Ni", "3j", 0.5343, 0.4657, 0], ["Ni", "3k", 0.2101, 0.7899, 0.5], ["Ga", "1c", "1/3", "2/3", 0], ["Ga", "3k", 0.7982, 0.2018, 0.5]], "relaxed_in": "r²SCAN", "starting_structure": "a calculated one from the Alexandria database"}, "values": {"sites": {"Sr": {"Vzz_1e21_V_per_m2": -1.76, "asymmetry": 0.0, "isotope": "87Sr", "quadrupole_coupling_size_MHz": 13.0, "highest_NQR_line_MHz": 2.16}, "Ni1": {"Vzz_1e21_V_per_m2": 0.85, "asymmetry": 0.46, "isotope": "61Ni", "quadrupole_coupling_size_MHz": 3.32, "highest_NQR_line_MHz": 1.72}, "Ni2": {"Vzz_1e21_V_per_m2": 1.26, "asymmetry": 0.78, "isotope": "61Ni", "quadrupole_coupling_size_MHz": 4.94, "highest_NQR_line_MHz": 2.71}, "Ga1": {"Vzz_1e21_V_per_m2": -2.06, "asymmetry": 0.0, "Vzz_axis": "along c", "isotope": "69Ga", "quadrupole_coupling_size_MHz": 8.53, "highest_NQR_line_MHz": 4.27}, "Ga2": {"Vzz_1e21_V_per_m2": 5.01, "asymmetry": 0.36, "Vzz_axis": "at right angles to c", "isotope": "69Ga", "quadrupole_coupling_size_MHz": 20.7, "highest_NQR_line_MHz": 10.6}}}, "ground_state": {"method": "r²SCAN", "program": "our DFT code", "energy_above_hull_meV_per_atom": 73, "magnetic_order": "none"}, "notes_on_the_results": {"notes": ["By Löwdin's projections, Ga1's p orbital along the axis of Vzz holds 0.89 electrons, and the two across it 0.88 each on average; Ga2's p orbital along the axis of Vzz holds 0.74 electrons, and the two across it 0.85 each on average. These counts move charge from anions to cations, so they compare only between sites with like neighbours, and to about 0.03 electron. In our tests an imbalance of under 0.2 electron followed the gradient poorly.", "The gradient at Ni1 and Ni2 is less sure than the known error says. In our repeats of gradients over 0.3 × 10²¹ V/m² that passed our other checks, our DFT code's and VASP's sizes differed by over a quarter at 17 of 48 sites of Ni and 12 of 44 of Ir, against 4% of all others.", "At Sr, Ni1 and Ni2, a coarser mesh of k-points may change the gradient by up to a quarter, or by 0.04 × 10²¹ V/m² where it is small."]}, "run_times": {"this_property": ["Our DFT code, r²SCAN single point with electric field gradients (11 atoms, 1,700 k-points): 32 s on 16 vCPUs (Intel Xeon).", "Our DFT code, r²SCAN single point with electric field gradients (11 atoms, 832 k-points): 41 s on 4 vCPUs (AMD EPYC).", "Our DFT code, r²SCAN single point (11 atoms, 832 k-points): 44 s on 4 vCPUs (AMD EPYC).", "Together these used 14 vCPU-minutes."]}}